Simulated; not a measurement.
{"subject": "a clean grain boundary", "material": "Mo (bcc)", "boundary": "Σ13 (510)[001] symmetric tilt boundary", "method": "Plane-wave PAW DFT in our DFT code, at 0 K, without vibrations or spin–orbit coupling. The cell is a periodic bicrystal of 42 atoms, with two equivalent boundaries about 13 Å apart. r²SCAN relaxed its atoms (to 0.01 eV/Å, from a shaken start in place of the program's test for saddles) and its third vector, with the other two held at r²SCAN's bulk lattice. The boundary's energy is the bicrystal's excess over the perfect crystal, on the same k-points in the plane. The work of separation is the energy to part one boundary into two faces in the same repeat, so it has no plastic work and no larger reconstruction. The faces are as the cut leaves them, and may keep part of the boundary. r²SCAN relaxed the faces on a coarser mesh, and their energy is on the bicrystal's. The values in PBEsol and RPBE are single points on r²SCAN's structures, scaled evenly to each method's own bulk volume. The bicrystal's mesh has 138 k-points, a Gaussian smearing of 0.15 eV is extrapolated to none, and the smooth cutoff's middle is 450 eV in r²SCAN, 450 eV in PBEsol and 450 eV in RPBE. The search for lower electronic states was on for these energies.", "search": "Potentials only proposed the structures. 3,068 trials, many with annealing, varied the grains' slide and the boundary's number of atoms, in repeats of up to 3 coincidence cells. Most ran on the learned potential NEP89, and the learned potential PET-MAD ranked the best. The first two searches, which were independent, ended on the same energy. r²SCAN relaxed 2 candidates, and this is the lowest that ended soundly, or the simplest within 0.003 J/m² plus 0.7% of it. The cut is the weakest that the potential found among 23 flat and wavy ones, with the two weakest compared in r²SCAN.", "lab_check": "This sort missed its lab check, of clean boundaries in metals. The median of three of our higher-energy boundaries stood for a polycrystal. The energies were measured hot, and ours are at 0 K. Works of separation are unchecked.", "our_tests": "These are of samples from all our crystals. Of 62 boundaries searched again, about three times as long and from other seeds, 4 fell by 3 to 5% in energy and no other by over 1%. In 30, grains 1.7 times as thick changed the energy by 1.3% on average (at most 6.5%), and the excess volume by 0.03 Å (10% of its mean). Relaxing 13 again, with no symmetry and the program's own tolerances and test for saddles, left 12 within 0.5%, while one grain of the other transformed. On six, VASP's r²SCAN was within 3% of our DFT code's in the work of separation, and in the energy within 4%, or 0.003 J/m² for a twin of 0.02.", "geometry": {"relation": "The upper grain is the lower one turned by 180° about the boundary's normal.", "disorientation_deg": 22.6, "lower_grain's_directions": {"x": "[001]", "y": "[1-50]"}, "r²SCAN_lattice_constants_A": [3.151, 3.151, 3.151], "in_series": ["symmetric tilt about [001], at 22.6° (the tilt angle, which is 0° on (100))"]}, "boundary_energy_J_m2": {"r²SCAN": 1.951, "PBEsol": 1.903, "RPBE": 1.745}, "work_of_separation_J_m2": {"r²SCAN": 4.9, "PBEsol": 5.17, "RPBE": 4.21}, "agreement": "The methods agree on the sign of the boundary's energy, and span 11% of r²SCAN's value. The methods agree on the sign of the work of separation, and span 20% of r²SCAN's value.", "r²SCAN_form": {"about": "A bond joins atoms within 3.8 Å. An atom is disturbed if its nearest shells, of twelve or more atoms, lie, as a root mean square, over a tenth of the shortest bond from their places in either grain. A hole's radius is the distance from its middle to the nearest nucleus. Counts are for one boundary.", "excess_volume_A3_per_A2": 0.22, "repeat_in_coincidence_cells": 1, "repeat's_area_A2": 25.3, "the_boundary's_plane_is": "a mirror", "disturbed_atoms_per_nm2": 23.7, "net_bonds_missing_per_nm2": 11.9, "bonds_cut_in_separation_per_nm2": 51.4, "shortest_distances_A": {"bicrystal": {"Mo–Mo": 2.54}, "bulk": {"Mo–Mo": 2.73}}, "roomiest_hole's_radius_A": {"bicrystal": 2.31, "bulk": 1.76}}, "r²SCAN_sites": {"about": "The 7 most disturbed of the boundary's unlike sites, and then the bulk's.", "columns": ["element", "height_over_the_boundary_A", "in_each_repeat", "bonds", "shortest_bond_A", "mean_bond_A", "voronoi_volume_A3", "bader_charge_e"], "rows": [["Mo", 0.0, 1, 15, 2.87, 3.09, 18.9, 0.09], ["Mo", 0.0, 1, 13, 2.63, 2.84, 15.0, -0.03], ["Mo", 1.27, 2, 12, 2.54, 2.86, 16.1, -0.04], ["Mo", 2.19, 2, 13, 2.6, 2.92, 16.5, -0.05], ["Mo", 1.61, 2, 14, 2.63, 2.93, 16.0, 0.01], ["Mo", 2.98, 2, 14, 2.67, 2.9, 15.4, 0.01], ["Mo", 3.46, 2, 14, 2.69, 2.93, 15.7, -0.01], ["Mo", "bulk", null, 14, 2.73, 2.91, 15.6, 0.0]]}, "r²SCAN_structure": {"about": "The relaxed bicrystal, in Cartesian Å. One boundary lies at z = 13.19, and the other at about 0.", "cell": [[3.151, 0.0, 0.0], [-1.575, 8.033, 0.0], [0.0, 0.0, 26.383]], "atoms": ["Mo 0.00 6.82 0.00", "Mo 1.58 1.94 0.00", "Mo 0.00 3.78 1.27", "Mo 0.00 0.58 1.61", "Mo 1.58 5.63 2.19", "Mo 1.58 2.46 2.98", "Mo 0.00 7.41 3.46", "Mo 0.00 4.35 4.17", "Mo 0.00 1.22 4.74", "Mo 1.58 6.18 5.33", "Mo 1.58 3.08 5.99", "Mo 1.58 0.00 6.60", "Mo 0.00 4.95 7.20", "Mo 0.00 1.85 7.86", "Mo 1.58 6.81 8.45", "Mo 1.58 3.69 9.02", "Mo 1.58 0.62 9.74", "Mo 0.00 5.57 10.21", "Mo 0.00 2.40 11.00", "Mo 1.58 7.46 11.59", "Mo 1.58 4.26 11.92", "Mo 1.58 1.21 13.19", "Mo 0.00 6.10 13.19", "Mo 1.58 4.26 14.46", "Mo 1.58 7.46 14.80", "Mo 0.00 2.40 15.38", "Mo 0.00 5.57 16.17", "Mo 1.58 0.62 16.65", "Mo 1.58 3.69 17.36", "Mo 1.58 6.81 17.93", "Mo 0.00 1.85 18.52", "Mo 0.00 4.95 19.18", "Mo 1.58 0.00 19.79", "Mo 1.58 3.08 20.39", "Mo 1.58 6.18 21.05", "Mo 0.00 1.22 21.64", "Mo 0.00 4.35 22.21", "Mo 0.00 7.41 22.93", "Mo 1.58 2.46 23.41", "Mo 1.58 5.63 24.19", "Mo 0.00 0.58 24.78", "Mo 0.00 3.78 25.11"]}, "run_times": ["search for the boundary's low forms, on the learned potential NEP89 (in LAMMPS) and the learned potential PET-MAD, 2 runs: 470 to 474 s each on 16 vCPUs (AMD EPYC, Intel Xeon).", "r²SCAN relaxation of the bulk, in our DFT code (1 atoms): 12 s on 16 vCPUs (AMD EPYC).", "r²SCAN relaxation of one form of the boundary, with single points of it and of the perfect crystal, in our DFT code, 2 runs (40 to 42 atoms): 77 to 130 s each on 16 vCPUs (AMD EPYC).", "search for the boundary's lowest vacancy and self-interstitial, on the search's potentials (126 atoms): 41 s on 16 vCPUs (Intel Xeon).", "r²SCAN relaxation of the boundary's supercell, in our DFT code, 2 runs (126 atoms): 34 to 116 s each on 16 vCPUs (AMD EPYC).", "search for the weakest cut, on the learned potential PET-MAD (42 atoms): 27 s on 16 vCPUs (AMD EPYC).", "r²SCAN relaxation and single point of the cleaved cell, in our DFT code, 2 runs (42 atoms): 470 to 480 s each on 16 vCPUs (AMD EPYC).", "r²SCAN single points of the bicrystal and the perfect crystal, in our DFT code (42 atoms): 285 s on 16 vCPUs (AMD EPYC).", "PBEsol relaxation of the bulk, in our DFT code (1 atoms): 13 s on 16 vCPUs (AMD EPYC).", "PBEsol single points of the bicrystal and the perfect crystal, in our DFT code (42 atoms): 134 s on 16 vCPUs (AMD EPYC).", "PBEsol single point of the cleaved cell, in our DFT code (42 atoms): 198 s on 16 vCPUs (AMD EPYC).", "RPBE relaxation of the bulk, in our DFT code (1 atoms): 13 s on 16 vCPUs (AMD EPYC).", "RPBE single points of the bicrystal and the perfect crystal, in our DFT code (42 atoms): 151 s on 16 vCPUs (AMD EPYC).", "RPBE single point of the cleaved cell, in our DFT code (42 atoms): 211 s on 16 vCPUs (AMD EPYC)."]}